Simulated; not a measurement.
{"formula": "LaCo2Ga9", "space_group": "P6/mmm", "property": "orbital make-up of the electronic states", "method": {"name": "r²SCAN, with Löwdin's projections of the states", "program": "our DFT code", "known_error": "In our tests on 61 crystals, our DFT code and VASP agreed within 0.05 eV on a centre and 1 point on a share nine times in ten, but another choice of orbitals often changes a share by 10 to 60% of itself, and typically moves a centre by 0.1 eV, or by 0.3 for an early metal's d and 0.7 for a metal's p."}, "notes": ["Our DFT code projects the states on free atoms' orbitals, made orthogonal by Löwdin's method, and our own script averages over energy, so counts and shares are approximate.", "A shell's centre is the mean energy of the middle 80% of its filled states, over all its element's atoms, and its marks are the means around their 10% and 90% points. Its count includes its share of the bonds, so a formally empty shell has one too.", "Energies are from the Fermi level, and states are counted down to −12 eV, or −17 for La 5d, Ga 4s and Ga 4p. A shell may have gaps between its marks, so its centre is a mean and needn't be a level. Weight in a distant band can pull a mark far out, and the centre too.", "Densities of states are of both spins, and are converged to about 5%, except beside narrow peaks and in dips. Those at the Fermi level are averaged over about 0.1 eV, so beside a steep edge they take in its tail.", "The rest of the states lies in shells that aren't named, such as most elements' outer s, or in no orbital, as between the atoms. Most metals' empty p shells aren't projected on, so their neighbours' counts and shares take in part of that weight.", "The d shell of La is wide enough to take in part of the neighbours' states, so its weight in the filled states and at the Fermi level can be too high.", "The f shell of La is empty in the free atom, so its count is mixed in from other states, and its weight in the filled states and at the Fermi level depends much on the projection.", "The remaining notes are on the crystal's structure and ground state.", "r²SCAN puts the magnetic metals Cr, Fe and Co too low in energy beside many of their compounds, so one that has been made can seem unstable, most of all where that element is among its competing phases."], "values": {"filled_shells": {"La 5d": {"electrons_per_atom": 1.9, "centre_eV": -2.94, "lower_mark_eV": -7.4, "upper_mark_eV": -0.4}, "La 4f": {"electrons_per_atom": 0.2, "centre_eV": -1.68, "lower_mark_eV": -4.3, "upper_mark_eV": -0.5}, "Co 3d": {"electrons_per_atom": 8.0, "centre_eV": -2.44, "lower_mark_eV": -4.1, "upper_mark_eV": -1.3}, "Ga 4s": {"electrons_per_atom": 1.1, "centre_eV": -6.91, "lower_mark_eV": -10.8, "upper_mark_eV": -3.0}, "Ga 4p": {"electrons_per_atom": 2.1, "centre_eV": -4.38, "lower_mark_eV": -9.5, "upper_mark_eV": -1.3}}, "states_at_the_fermi_level_per_eV_per_atom": 0.29, "mean_states_per_eV_per_atom_in_ranges_from_the_fermi_level": {"−1.5 to 0 eV": 0.35, "−0.3 to 0 eV": 0.15, "0 to 0.3 eV": 0.53, "0 to 1.5 eV": 0.96}, "shares_at_the_fermi_level_percent": {"Co 3d": 33, "Ga 4p": 23, "La 5d": 19, "Ga 4s": 16, "La 4f": 4, "the rest": 5}, "states_at_the_fermi_level_per_eV_per_atom_of_its_element": {"La 5d": 0.68, "La 4f": 0.13, "Co 3d": 0.57, "Ga 4s": 0.062, "Ga 4p": 0.091}}, "structure": {"cell": {"a": 7.781, "c": 3.858}, "sites": [["La", "1a", 0, 0, 0], ["Co", "2c", "1/3", "2/3", 0], ["Ga", "3f", 0.5, 0, 0], ["Ga", "6m", 0.2083, 0.4166, 0.5]], "relaxed_in": "r²SCAN", "starting_structure": "a calculated one from the Alexandria database"}, "ground_state": {"method": "r²SCAN", "program": "our DFT code", "energy_above_hull_meV_per_atom": 41, "magnetic_order": "none"}, "notes_on_the_results": {"notes": ["Within 1.5 eV of the Fermi level the density of states, per eV and atom and averaged over about 0.1 eV, is highest (2.66) at +1.40 eV. Within 1.5 eV of the Fermi level it is lowest (0.14) at −0.20 eV."]}, "run_times": {"this_property": ["Our DFT code, r²SCAN single point with density of states (12 atoms, 324 k-points, 1,700-point k-mesh for the density of states): 22 s on 16 vCPUs (AMD EPYC)."]}}